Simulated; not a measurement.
{"formula": "KO2", "space_group": "C2/c", "property": "orbital make-up of the electronic states", "method": {"name": "r²SCAN, with Löwdin's projections of the states", "program": "our DFT code", "known_error": "In our tests on 61 crystals, our DFT code and VASP agreed within 0.05 eV on a centre and 1 point on a share nine times in ten, but another choice of orbitals often changes a share by 10 to 60% of itself, and typically moves a centre by 0.1 eV, or by 0.3 for an early metal's d and 0.7 for a metal's p."}, "notes": ["Our DFT code projects the states on free atoms' orbitals, made orthogonal by Löwdin's method, and our own script averages over energy, so counts and shares are approximate.", "A shell's centre is the mean energy of the middle 80% of its filled states, over all its element's atoms, and its marks are the means around their 10% and 90% points. Its count includes its share of the bonds, so a formally empty shell has one too.", "What a shell has below the lowest energy that is counted, as in the 2s bands of N, O and F, is left out, so its count can be short.", "Energies are from the valence-band top, and states are counted down to −12 eV, or −17 for K 3p. A shell may have gaps between its marks, so its centre is a mean and needn't be a level. Weight in a distant band can pull a mark far out, and the centre too.", "The shares of the highest filled and the lowest empty state are means over any states that are degenerate with them. Those within 0.3 eV can differ, since a flatter band nearby can outweigh that state.", "The rest of the states lies in shells that aren't named, such as most elements' outer s, or in no orbital, as between the atoms. Most metals' empty p shells aren't projected on, so their neighbours' counts and shares take in part of that weight.", "The remaining notes are on the crystal's structure and ground state.", "Where the moments lie on non-metals, the gap in r²SCAN can be far narrower than a hybrid functional's.", "r²SCAN can choose the wrong magnetic order, or give one to a crystal that really has none."], "caution": "The crystal's structure or ground state is in some doubt; see the notes after the results.", "structure": {"cell": {"a": 9.471, "b": 4.127, "c": 7.445, "beta": 127.82}, "sites": [["K", "4c", 0.25, 0.25, 0], ["O", "8f", 0.0472, 0.1367, 0.5442]], "relaxed_in": "r²SCAN", "starting_structure": "a calculated one from the Materials Project"}, "values": {"filled_shells": {"K 3p": {"electrons_per_atom": 6.0, "centre_eV": -13.13, "lower_mark_eV": -13.3, "upper_mark_eV": -13.0}, "O 2p": {"electrons_per_atom": 4.2, "centre_eV": -4.18, "lower_mark_eV": -6.7, "upper_mark_eV": -0.2}}, "shares_within_0.3_eV_of_the_valence_band_top_percent": {"O 2p": 97, "the rest": 3}, "shares_within_0.3_eV_of_the_conduction_band_bottom_percent": {"O 2p": 96, "the rest": 4}, "shares_of_the_highest_filled_state_percent": {"O 2p": 97, "the rest": 3}, "shares_of_the_lowest_empty_state_percent": {"O 2p": 96, "the rest": 4}}, "ground_state": {"method": "r²SCAN", "program": "our DFT code", "energy_above_hull_meV_per_atom": 56, "magnetic_order": "antiferromagnetic", "kind_of_order_is_decided_in_this_method": false}, "notes_on_the_results": {"notes": ["The highest energy at which K 3p holds most of the states is −12.91 eV, and the next band begins 5.90 eV above that.", "The remaining notes are on the crystal's structure and ground state.", "The crystal lies 56 meV per atom above another structure of this formula, one built by analogy with a form of NaO₂, in space group Immm.", "Another structure of this formula, a measured one (COD 2310803) in space group I4/mmm, lies 43 meV per atom below the crystal.", "The magnetic order is undecided, since the lowest states are too close to rank with confidence.", "The gap depends on the order: in r²SCAN and on the same k-points, another state, with a net moment of 1.0 μB per formula unit, has a gap that is 0.27 eV narrower."]}, "run_times": {"this_property": ["Our DFT code, r²SCAN single point with density of states (12 atoms, 96 k-points, 896-point k-mesh for the density of states, spin-polarised): 25 s on 16 vCPUs (AMD EPYC)."]}}